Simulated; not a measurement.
{"formula": "Y3AlSe6", "space_group": "Cmc2_1", "property": "electric field gradients and quadrupole couplings", "method": {"name": "r²SCAN+rVV10", "program": "dft", "known_error": "In our tests on 74 crystals, 83 quadrupole couplings of various elements lay typically 10% from the measured ones, and within 25% four times in five, though small ones can be far off."}, "notes": ["The gradients are for atoms at rest. Vzz is the tensor's principal value of largest size. A coupling is the size of eQVzz/h, for the isotope's tabulated quadrupole moment Q (Stone, IAEA, INDC(NDS)-0833, 2021). A site's number counts its element's sites in the structure's order.", "The remaining notes are on the crystal's structure and ground state.", "The gap in r²SCAN+rVV10 is typically 20 to 30% too narrow, by our tests."], "caution": "Some of these results are doubtful; see the notes after them.", "structure": {"cell": {"a": 11.152, "b": 13.795, "c": 6.698}, "sites": [["Y", "4a", 0, 0.0969, 0], ["Y", "8b", 0.183, 0.4014, 0.0986], ["Al", "4a", 0, 0.2973, 0.6368], ["Se", "4a", 0, 0.2813, 0.2836], ["Se", "4a", 0, 0.4585, 0.7785], ["Se", "8b", 0.1633, 0.0344, 0.2978], ["Se", "8b", 0.1668, 0.2321, 0.813]], "relaxed_in": "r²SCAN+rVV10", "starting_structure": "a calculated one from the Alexandria database"}, "values": {"sites": {"Y1": {"Vzz_1e21_V_per_m2": -3.77, "asymmetry": 0.85}, "Y2": {"Vzz_1e21_V_per_m2": -5.34, "asymmetry": 0.32}, "Al": {"Vzz_1e21_V_per_m2": 0.88, "asymmetry": 0.82, "Vzz_axis": "along b", "isotope": "27Al", "quadrupole_coupling_size_MHz": 3.13, "highest_NQR_line_MHz": 0.853}, "Se1": {"Vzz_1e21_V_per_m2": 16.0, "asymmetry": 0.17}, "Se2": {"Vzz_1e21_V_per_m2": 5.77, "asymmetry": 0.3}, "Se3": {"Vzz_1e21_V_per_m2": 2.69, "asymmetry": 0.91}, "Se4": {"Vzz_1e21_V_per_m2": 10.2, "asymmetry": 0.71}}}, "ground_state": {"method": "r²SCAN+rVV10", "program": "dft", "energy_above_hull_meV_per_atom": 2, "magnetic_order": "none"}, "notes_on_the_results": {"notes": ["By Löwdin's projections, Al's p orbital along the axis of Vzz holds 0.54 electrons, and the two across it 0.57 each on average. These counts move charge from anions to cations, so they compare only between sites with like neighbours, and to about 0.03 electron. In our tests an imbalance of under 0.2 electron followed the gradient poorly.", "Where the asymmetry is near 1, Vzz's sign and axis say little."]}, "run_times": {"this_property": ["r²SCAN+rVV10 single point with electric field gradients (20 atoms, 90 k-points): 26 s on 16 vCPUs (AMD EPYC).", "r²SCAN+rVV10 single point (20 atoms, 90 k-points): 42 s on 16 vCPUs (Intel Xeon).", "Together these used 18 vCPU-minutes."]}}